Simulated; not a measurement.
{"formula": "CaSe", "space_group": "Fm-3m", "property": "relaxed structure and ground state", "method": {"name": "vdW-DF2", "program": "VASP 6.6.1", "in_general": "The crystal is relaxed with density functional theory in VASP, a plane-wave PAW code, using vdW-DF2, a nonlocal van der Waals functional, with spin. DFT starts from a learned potential's guess (PET-MAD or PET-OMat) where that lies near the starting structure, and from the starting structure too where the guess goes far. A few collinear magnetic orders are tried wherever a moment survives, and the relaxation keeps the starting symmetry unless such an order lowers it. All this is at 0 K, for perfectly ordered crystals, without zero-point energy, spin–orbit coupling or a Hubbard U. VASP gives the energies, forces and stresses, and our own optimiser moves the atoms and the cell, with the stress corrected for the finite cutoff."}, "values": {"volume_Å3_per_atom": 27.67, "density_g_per_cm3": 3.57, "formation_energy_eV_per_atom": -2.173, "band_gap_eV": 2.21, "least_direct_gap_eV": 3.06, "magnetic_order": "none"}, "structure": {"cell": {"a": 6.049}, "sites": [["Ca", "4a", 0, 0, 0], ["Se", "4b", 0.5, 0.5, 0.5]], "relaxed_in": "vdW-DF2", "starting_structure": "a measured one from the Crystallography Open Database", "before_relaxation": {"space_group": "Fm-3m", "cell": {"a": 5.91}, "sites": [["Ca", "4a", 0, 0, 0], ["Se", "4b", 0.5, 0.5, 0.5]]}}, "measured": ["Measured at an unlisted temperature: a = 5.910 Å (Wyckoff, Crystal Structures, volume 1, 1963; COD 9008607). That cell is probably in the old kX units, and so may be 0.2% too short. The relaxed volume is 7.2% larger."], "notes_on_the_results": {"notes": ["Relaxed CaSe: space group Fm-3m, 2 atoms in the primitive cell, 27.67 Å³ per atom, 3.57 g/cm³", "Neighbours: Ca has 6 Se at 3.02 Å [CaSe₆ octahedron]. Se has 6 Ca at 3.02 Å.", "Formation energy: −2.173 eV per atom, from fcc Ca (space group Fm-3m) and trigonal Se (space group P3_121).", "Magnetism: no moments survive from a start with parallel spins.", "Band gap (vdW-DF2): 2.21 eV, indirect, from Γ to X. The least direct gap is 3.06 eV, at X."]}, "run_times": {"this_calculation": ["The learned potential PET-MAD, first guess at the structure, which DFT may not use (2 atoms): 12 s on 4 vCPUs (Intel Xeon).", "VASP, vdW-DF2 single point, 2 runs (2 atoms): 10 s (7×7×7 k-mesh) and 11 s (5×5×5 k-mesh, spin-polarised, light settings) on 16 vCPUs.", "The learned potential PET-OMat, finite-difference Hessian to precondition DFT's relaxation (2 atoms): 12 s on 4 vCPUs (AMD EPYC).", "VASP, vdW-DF2 relaxation (2 atoms, 5×5×5 k-mesh, 3 steps): 18 s on 16 vCPUs (AMD EPYC).", "VASP, vdW-DF2 single point with band energies (2 atoms, 6×6×6 k-mesh, bands at 52 k-points): 16 s on 16 vCPUs (AMD EPYC).", "Together these used 16 vCPU-minutes."]}}